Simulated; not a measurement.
{"formula": "SrCuNpS3", "space_group": "Cmcm", "property": "electric field gradients and quadrupole couplings", "method": {"name": "r²SCAN", "program": "dft", "known_error": "In our tests on 74 crystals, none a known magnet or with a U, 83 quadrupole couplings lay typically 10% from the measured ones, but small ones can be far off, and in four salts with nearly degenerate d orbitals Fe's Mössbauer splittings were mostly 1.6 to 3 times too large."}, "notes": ["The gradients are for atoms at rest. Vzz is the tensor's principal value of largest size. A coupling is the size of eQVzz/h, for the isotope's tabulated quadrupole moment Q (Stone, IAEA, INDC(NDS)-0833, 2021). A site's number counts its element's sites in the structure's order.", "Spin–orbit coupling is left out, which can move the gradients at and beside Np. In our tests it moved some heavy elements' by next to nothing, and Bi's in Bi₂Se₃ by over half.", "The gradients are those of the magnetic state, whose order, uneven filling of the orbitals or slight distortion can give a site a gradient or an asymmetry that the structure's symmetry forbids. Where it makes a site's atoms differ, the largest is given. An NQR line leaves out the hyperfine field of that order, which would split it.", "The remaining notes are on the crystal's structure and ground state.", "A partly filled 5f shell has several states in r²SCAN, and a calculation can end in one that is up to 0.1 eV per atom above the lowest, with another gap and another ranking of the magnetic orders.", "The ground state's moments on neptunium are the spins alone, without the orbital moments that spin–orbit coupling brings. The real moments on neptunium, and their order, may be quite different, or they may vanish.", "r²SCAN puts the filled 5f levels of neptunium too high and the empty ones too low, so the real gap may be much wider than r²SCAN's.", "r²SCAN can choose the wrong magnetic order, or give one to a crystal that really has none."], "caution": "Some of these results are doubtful; see the notes after them.", "values": {"sites": {"Sr": {"Vzz_1e21_V_per_m2": -2.9, "asymmetry": 0.94, "isotope": "87Sr", "quadrupole_coupling_size_MHz": 21.4, "highest_NQR_line_MHz": 3.29}, "Cu": {"Vzz_1e21_V_per_m2": -1.46, "asymmetry": 0.61, "Vzz_axis": "along c", "isotope": "63Cu", "quadrupole_coupling_size_MHz": 7.75, "highest_NQR_line_MHz": 4.11}, "Np": {"Vzz_1e21_V_per_m2": null}, "S1": {"Vzz_1e21_V_per_m2": 5.08, "asymmetry": 0.75, "isotope": "33S", "quadrupole_coupling_size_MHz": 8.52, "highest_NQR_line_MHz": 4.65}, "S2": {"Vzz_1e21_V_per_m2": 4.9, "asymmetry": 0.15, "isotope": "33S", "quadrupole_coupling_size_MHz": 8.22, "highest_NQR_line_MHz": 4.13}}}, "structure": {"cell": {"a": 3.996, "b": 12.998, "c": 10.537}, "sites": [["Sr", "4c", 0, 0.2518, 0.25], ["Cu", "4c", 0, 0.5275, 0.25], ["Np", "4a", 0, 0, 0], ["S", "4c", 0, 0.9245, 0.25], ["S", "8f", 0, 0.3616, 0.577]], "relaxed_in": "r²SCAN", "starting_structure": "a calculated one from the Alexandria database"}, "ground_state": {"method": "r²SCAN", "program": "dft", "energy_above_hull_meV_per_atom": null, "magnetic_order": "ferromagnetic", "kind_of_order_is_decided_in_this_method": false}, "notes_on_the_results": {"notes": ["In 10²¹ V/m², Vzz comes out as +10.0 (asymmetry 0.59) at Np. That isn't given as a value, since the f shell may be partly filled, and this calculation can't be relied on for which of its orbitals are filled.", "By Löwdin's projections, Cu's d orbitals hold 9.76 electrons, and dxy + dx²−y² − (dxz + dyz)/2 − dz² is +0.02, with z along the axis of Vzz. These counts move charge from anions to cations, so they compare only between sites with like neighbours, and to about 0.03 electron. A positive imbalance makes Vzz more positive, but uneven p orbitals, which aren't counted, often outweigh it.", "Where the asymmetry is near 1, Vzz's sign and axis say little.", "The remaining notes are on the crystal's structure and ground state.", "The magnetic order is undecided, since the lowest states are too close to rank with confidence.", "The gap depends on the order: in r²SCAN and on the same k-points, another state, with opposed spins and no net moment, has a gap that is 0.20 eV wider.", "An order of the f orbitals shifts atoms by up to 0.03 Å, which is averaged out in the structure that is given.", "The f electrons can settle in several states here, and a plain start needn't reach the lowest. So after a first relaxation and search of the magnetic orders, the DFT code searched for it, on coarse settings and with no symmetry imposed. The r²SCAN structure and order were then found again, starting from that search's orbitals, which have less symmetry than the structure that is given, as the final ones may. A lower state may still exist, as in a larger cell. The crystal isn't compared with competing phases, since their orbitals weren't searched in that way. The ground state wasn't run with spin–orbit coupling."]}, "run_times": {"this_property": ["r²SCAN single point with electric field gradients (12 atoms, 180 k-points, spin-polarised): 3.4 min on 4 vCPUs (Intel Xeon).", "r²SCAN single point (12 atoms, 180 k-points, spin-polarised): 4.4 min on 4 vCPUs (Intel Xeon).", "Together these used 31 vCPU-minutes."]}}